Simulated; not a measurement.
{"formula": "Y2Bi2O7", "space_group": "Cm", "property": "piezoelectric response", "method": {"name": "r²SCAN, from the Berry phases and stresses of strained cells, the Born charges and the vibrations at Γ, at 0 K", "program": "dft", "known_error": "In our tests of r²SCAN on three crystals like wurtzite, d₃₃ was 2 to 20% from the measured one, and a soft crystal's coefficients, or those whose electrons' and atoms' parts largely cancel, can be much further off."}, "notes": ["The coefficients are the independent ones of one domain, in Voigt's notation, with x along a and y in the plane of a and b. e is for a held strain, and d for a free crystal. Both change sign in the inverted crystal.", "The values leave out spin–orbit coupling.", "The remaining notes are on the crystal's structure and ground state.", "The gap in r²SCAN is typically 20 to 30% too narrow, by our tests."], "structure": {"cell": {"a": 7.387, "b": 8.129, "c": 5.318, "beta": 96.14}, "sites": [["Y", "4b", 0, 0.2359, 0], ["Bi", "2a", 0.2248, 0, 0.5027], ["Bi", "2a", 0.7373, 0, 0.5279], ["O", "2a", 0.0187, 0, 0.7469], ["O", "2a", 0.4362, 0, 0.7855], ["O", "2a", 0.9793, 0, 0.25], ["O", "4b", 0.2319, 0.2996, 0.7819], ["O", "4b", 0.2924, 0.1912, 0.278]], "relaxed_in": "r²SCAN", "starting_structure": "a calculated one from the Alexandria database"}, "values": {"largest_longitudinal_e_C_per_m2": null, "largest_longitudinal_d_pC_per_N": null, "largest_shear_d_pC_per_N": null, "size_of_hydrostatic_d_pC_per_N": null, "largest_longitudinal_g_mV_m_per_N": null, "largest_thickness_coupling_k2_percent": null, "largest_shear_thickness_coupling_k2_percent": null, "largest_clamped_film_e31f_C_per_m2": null, "largest_harvesting_figure_GPa": null, "e_C_per_m2": null, "d_pC_per_N": null}, "ground_state": {"method": "r²SCAN", "program": "dft", "energy_above_hull_meV_per_atom": 79, "magnetic_order": "none"}, "notes_on_the_results": {"notes": ["No reliable coefficients were found. With the atoms free, the lowest eigenvalue of the elastic constants, which counts a shear's constant twice, is −316.0 GPa, and still −186.5 GPa with the vibrations and strains stiffened by their likely error, so in this method the structure is mechanically unstable. The lowest eigenvalue belongs to the strain ε₄, with x along a and y in the plane of a and b. What the strained cells gave in r²SCAN follows. Those numbers are for a cell that is held in this shape, and don't count as results. Elastic constants, with the atoms free and no field: C₁₁ = 203, C₁₂ = 71.4, C₁₃ = 44.3, C₂₂ = 118, C₂₃ = 20.2, C₃₃ = 159, C₄₄ = −158, C₅₅ = 41.5, C₆₆ = 66.1, C₁₅ = −29.9, C₂₅ = −20.1, C₃₅ = −29.1 and C₄₆ = −5.3 GPa. Piezoelectric stress coefficients, with x along a and y in the plane of a and b: e₁₁ = 0.31, e₁₂ = −0.77, e₁₃ = −1.13, e₁₅ = −0.59, e₂₄ = −9.38, e₂₆ = 0.49, e₃₁ = −0.87, e₃₂ = 0.47, e₃₃ = 0.21 and e₃₅ = 0.12 C/m²."]}, "run_times": {"this_property": ["r²SCAN DFPT Γ-point phonons, permittivity and Born charges with their ground state (11 atoms, 96 k-points, further k-points of its own for the field's response): 37 s on 16 vCPUs (AMD EPYC).", "r²SCAN DFPT Γ-point phonons with their ground state (11 atoms, 392 k-points): 87 s on 16 vCPUs (AMD EPYC).", "r²SCAN single point with Berry-phase polarisation, 9 runs (11 atoms, 5×5×5 k-mesh): 15 to 24 s each on 4 vCPUs (AMD EPYC), summing to 3.0 min.", "Together these used 45 vCPU-minutes."]}}